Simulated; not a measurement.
{"formula": "RbBi(SCN)4", "space_group": "P2_12_12", "property": "Pockels effect", "method": {"name": "r²SCAN perturbation theory for χ⁽²⁾, the Raman tensors, the Born charges and the vibrations at Γ, in a clamped cell at 0 K and at low optical frequency", "program": "The DFT code, with our own scripts for combining those by Veithen, Gonze and Ghosez's formula", "known_error": "In our tests on ten bulk crystals with gaps over 1.5 eV in r²SCAN, a main entry was typically 16% from the measured one and 0.6 to 1.3 times it, but three or four times off against films of AlN and GaN, and other entries were rougher."}, "notes": ["r is in Voigt's notation, with x, y and z along a, b and c. Symmetry gives the entries that aren't listed, and all change sign in the inverted crystal.", "Each largest value is over all polarisations of the light and directions of the field. The field's sense, which isn't given, is the one that makes r positive, and its parts' signs follow that.", "A field E changes the refractive index n by −n³rE/2.", "The CN groups are held in one orientation here. In a real crystal such groups often turn or are disordered, which can average their share of the effect away.", "If spin–orbit coupling, which this response leaves out, makes the real gap narrower than r²SCAN's is without it, the electrons' response is probably larger.", "The tests that give the known error had no compound of Bi.", "The remaining notes are on the crystal's structure and ground state.", "Without spin–orbit coupling, the gap in r²SCAN of a compound of Pb, Bi or Po can be far wider than the real one, as it is in PbTe and Bi₂Te₃.", "With spin–orbit coupling a gap in r²SCAN is usually too narrow, so it needn't be nearer the real one than the gap without."], "caution": "The crystal's structure or ground state is in some doubt; see the notes after the results.", "values": {"largest_r_pm_per_V": 8.59, "largest_n3r_pm_per_V": 64.5, "largest_n3r_over_the_permittivity_along_the_field_pm_per_V": 5.11, "of_the_largest_r": {"light_polarised": "at θ = 90° from z and φ = 45° from x", "field": "along c", "electrons_part_pm_per_V": 1.49, "ions_part_pm_per_V": 7.1, "clamped_permittivity_along_the_field": 12.6, "vibrations_that_give_most": [{"frequency_cm-1": 76, "part_pm_per_V": 3.61, "kinetic_energy": "80% on S"}, {"frequency_cm-1": 127, "part_pm_per_V": 2.14, "kinetic_energy": "75% on S and 12% on C"}]}, "r_pm_per_V": {"r63": -8.59, "r52": -7.81, "r41": -3.3}, "electrons_parts_pm_per_V": {"r63": -1.49, "r52": -1.62, "r41": -1.14}, "ions_parts_pm_per_V": {"r63": -7.1, "r52": -6.19, "r41": -2.17}, "refractive_indices_for_light_polarised": {"along a": 1.785, "along b": 2.131, "along c": 2.044}}, "structure": {"cell": {"a": 7.886, "b": 11.153, "c": 6.583}, "sites": [["Rb", "2a", 0, 0, 0.1547], ["Bi", "2b", 0, 0.5, 0.5347], ["C", "4c", 0.0427, 0.3657, 0.9444], ["C", "4c", 0.196, 0.7562, 0.614], ["N", "4c", 0.1263, 0.4001, 0.8056], ["N", "4c", 0.2161, 0.6516, 0.598], ["S", "4c", 0.0744, 0.6796, 0.1275], ["S", "4c", 0.1645, 0.8987, 0.6387]], "relaxed_in": "r²SCAN", "starting_structure": "a measured one from the Crystallography Open Database"}, "ground_state": {"method": "r²SCAN", "program": "dft", "energy_above_hull_meV_per_atom": 250, "magnetic_order": "none"}, "notes_on_the_results": {"notes": ["The electrons' response keeps r²SCAN's own gap, which is about 3.1 eV on its k-mesh, though a mesh can miss the band edges. The cell is clamped, as above its acoustic resonances, so the part that a piezoelectric strain adds is left out.", "The product n³r is largest for about the same light and field as r.", "The ratio of n³r to the clamped permittivity along the field is largest for about the same light and field as r.", "The remaining notes are on the crystal's structure and ground state.", "The crystal's relaxation moved far from the starting structure."]}, "run_times": {"this_property": ["r²SCAN DFPT Raman tensors and χ⁽²⁾ with their ground state (28 atoms, 12 k-points, 48-point k-mesh for the density and further k-points of its own for the field's response): 7.4 min on 16 vCPUs (Intel Xeon).", "r²SCAN DFPT Γ-point phonons, permittivity and Born charges with their ground state (28 atoms, 18 k-points, further k-points of its own for the field's response): 96 s on 16 vCPUs (Intel Xeon).", "r²SCAN DFPT Γ-point phonons with their ground state (28 atoms, 72 k-points): 5.7 min on 16 vCPUs (Intel Xeon).", "Together these used 3.9 vCPU-hours."]}}